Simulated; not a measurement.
{"formula": "KIO4", "space_group": "I4_1/a", "property": "the electronic and static permittivities, Born charges and optical vibrations at Γ", "method": {"name": "the dielectric response, starting from the crystal as relaxed in PBEsol", "program": "our DFT code", "run_in": "PBEsol", "as_run": ["Our DFT code calculated the response to a field and the vibrations at Γ by perturbation theory in PBEsol, for the relaxed crystal."], "by_quantity": ["birefringence: PBEsol, of the electrons alone, at long wavelengths; in size", "refractive index: PBEsol, of the electrons alone, at long wavelengths"], "in_general": "Perturbation theory gives the electronic permittivity and, except in most magnets, the Born charges. Where it can't take the ground state's functional, another stands in. Harmonic vibrations give the ions' part. Against measurements, r²SCAN's electronic permittivity was typically 5% off (HSE06's 2%), at worst 31% high or 66% low, and the top frequency 3%. Across 120 crystals, r²SCAN's static permittivity was typically 4% off below 20, and 21% above. Our DFT code gives the electrons' response and force constants. A repeat uses VASP. Our own scripts take slopes where runs give only forces or Berry phases, impose symmetry and sum rules, find the modes, and apply Gonze and Lee's formulas."}, "notes": ["Our DFT code calculated the response to a field and the vibrations at Γ by perturbation theory in PBEsol, for the relaxed crystal."], "structure": {"origin_choice": 2, "cell": {"a": 5.753, "c": 12.447}, "sites": [["K", "4a", 0, 0.25, 0.125], ["I", "4b", 0, 0.25, 0.625], ["O", "16f", 0.1357, 0.031, 0.7052]], "relaxed_in": "PBEsol", "starting_structure": "a calculated one from the Materials Project"}, "values": {"electronic_permittivity": 2.84, "static_permittivity": 6.4, "refractive_index": 1.686, "birefringence": 0.044, "lowest_optical_vibration_at_Γ_in_cm⁻¹": 63, "highest_vibration_at_Γ_without_the_longitudinal_shift_in_cm⁻¹": 830, "highest_vibration_at_Γ_with_the_longitudinal_shift_in_cm⁻¹": 855}, "notes_on_the_results": {"notes": ["Electronic permittivity ε∞, with the ions held: 2.79 in the plane of a and b and 2.94 along c, with a mean of 2.84. Well below the gap and above the vibrations, the mean gives a refractive index of 1.686, and the birefringence is 0.044, with the higher index for a field along c.", "Born charges in e, as means over directions: K +1.34, I +3.42 (principal values +3.19, +3.19 and +3.88), O −1.19 (principal values −1.73, −0.96 and −0.88).", "Static permittivity, with the ions free and the cell held: 6.67 in the plane of a and b and 5.99 along c, with a mean of 6.45. Of the 3.60 that the ions add to the mean, 1.31 comes from the vibration at 94 cm⁻¹ (kinetic energy 80% O and 19% K), 0.73 from that at 128 cm⁻¹ (63% K and 27% O) and 0.45 from that at 121 cm⁻¹ (82% K and 13% I). The polar vibrations' mean frequency, weighted by what each adds and taken over inverse squares, is 124 cm⁻¹.", "Optical vibrations at Γ, without the longitudinal shift, run from 63 to 830 cm⁻¹, and number 33. The lowest one's kinetic energy is 67% I, 22% O and 11% K, and the highest one's 84% O and 16% I. With the field that a long polar wave brings, the highest frequency in any direction is 855 cm⁻¹."]}, "run_times": {"this_calculation": ["Our DFT code, PBEsol DFPT Γ-point phonons, permittivity and Born charges with their ground state (12 atoms, 75 k-points, 144-point k-mesh for the field's response in a reduced basis): 74 s on 16 vCPUs (AMD EPYC)."]}}